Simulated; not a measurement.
{"formula": "Bi2MnTe4", "space_group": "R-3m", "property": "relaxed structure and ground state", "method": {"name": "rev-vdW-DF2", "program": "VASP 6.6.1", "in_general": "The crystal is relaxed with density functional theory in VASP, a plane-wave PAW code, using rev-vdW-DF2, a nonlocal van der Waals functional, with spin. DFT starts from a learned potential's guess (PET-MAD or PET-OMat) where that lies near the starting structure, and from the starting structure too where the guess goes far. A few collinear magnetic orders are tried wherever a moment survives, and the relaxation keeps the starting symmetry unless such an order lowers it. All this is at 0 K, for perfectly ordered crystals, without zero-point energy, spin–orbit coupling or a Hubbard U. VASP gives the energies, forces and stresses, and our own optimiser moves the atoms and the cell, with the stress corrected for the finite cutoff.", "caveats": ["Spin–orbit coupling, which is left out, may narrow or close this gap. In our tests on 266 insulators with bismuth, pooled over methods from PBE and r²SCAN to hybrids and G₀W₀, it took 0.45 eV off the gap in the median, and up to 1.7.", "This functional's exchange is a GGA's, which makes a magnetic insulator's gap far too narrow, or closes it. In our test rev-vdW-DF2 gave NiCl₂ 1.0 eV, where HSE06 gave 4.2."]}, "notes": ["This functional's exchange is a GGA's, which makes a magnetic insulator's gap far too narrow, or closes it. In our test rev-vdW-DF2 gave NiCl₂ 1.0 eV, where HSE06 gave 4.2."], "caution": "Some of these results are doubtful; see the notes after them.", "values": {"volume_Å3_per_atom": 31.59, "density_g_per_cm3": 7.38, "formation_energy_eV_per_atom": -0.166, "band_gap_eV": 0.42, "least_direct_gap_eV": 0.54, "magnetic_order": "antiferromagnetic", "net_spin_moment_μB_per_formula_unit": 0.0, "largest_atomic_spin_moment_μB": 4.21}, "structure": {"cell": {"a": 4.321, "c": 41.017}, "sites": [["Bi", "6c", 0, 0, 0.4224], ["Mn", "3a", 0, 0, 0], ["Te", "6c", 0, 0, 0.1321], ["Te", "6c", 0, 0, 0.2968]], "relaxed_in": "rev-vdW-DF2", "starting_structure": "a measured one from the Crystallography Open Database", "before_relaxation": {"space_group": "R-3m", "cell": {"a": 4.334, "c": 40.91}, "sites": [["Bi", "6c", 0, 0, 0.4249], ["Mn", "3a", 0, 0, 0], ["Te", "6c", 0, 0, 0.1333], ["Te", "6c", 0, 0, 0.2944]]}}, "measured": ["Measured at an unlisted temperature: a = 4.334 Å and c = 40.910 Å (Lee et al., CrystEngComm, 2013; COD 7210230). The relaxed volume is 0.3% smaller. In the measured cell, the relaxed fractional coordinates put every atom within 0.11 Å of its measured place."], "notes_on_the_results": {"notes": ["Relaxed Bi₂MnTe₄: space group R-3m, 7 atoms in the primitive cell, 31.59 Å³ per atom, 7.38 g/cm³", "Neighbours: Bi has 6 Te (3 at 3.06 and 3 at 3.30 Å) [BiTe₆ octahedron, angles 82 to 94°]. Mn has 6 Te at 2.91 Å [MnTe₆ octahedron, angles 84 to 96°]. Te1 has 3 Bi at 3.06 Å. Te2 has 3 Mn at 2.91 Å and 3 Bi at 3.30 Å.", "The strongest bonds, judged by their lengths, form layers, and the shortest contact between those is Te–Te at 3.77 Å.", "DFT ends in this structure both from the starting structure and from a learned potential's guess.", "Formation energy: −0.166 eV per atom, from rhombohedral Bi (space group R-3m), antiferromagnetic γ-Mn (space group I4/mmm, not its usual form) and trigonal Te (space group P3_121).", "Magnetism: antiferromagnetic, with no net moment. Spins are opposed in 2/3 of the Mn–Mn pairs at 4.32 Å. The spins form alternating (101) layers, 3.7 Å apart. The moments within atomic spheres, whose radii are about 0.4 of each atom's shortest bond and so grow with it, are Mn ±4.21 μB.", "This is the lowest state found from five collinear starts. On the structure relaxed from parallel spins, rougher runs with fewer k-points give the states these energies in meV per Mn, by the share of Mn–Mn pairs that are opposed: 2/3 at 4.32 Å, 1/3 at 7.49 Å and 2/3 at 13.95 Å, −20; this order (2/3 at 4.32 Å, 2/3 at 7.49 Å and 1/3 at 13.95 Å), −19.8; 2/3 at 4.32 Å, 2/3 at 7.49 Å and 2/3 at 13.95 Å, −18.7; none at 4.32 Å, none at 7.49 Å and all at 13.95 Å, −2.5; parallel, 0. With each relaxed and with the full k-points, this state lies 21 meV per Mn below parallel spins. The order that is lowest in the list has no final run to set against this one, so the pattern of the opposed spins is in doubt.", "By our own fit to the orders' energies, the Mn–Mn pairs at 4.32 Å favour opposed spins, yet this order has 1/3 of them parallel. So a non-collinear order, which this search leaves out, is likely to be lower.", "This order strains the crystal by up to 0.2% and shifts atoms by up to 0.01 Å, which is averaged out in the structure above. Before that averaging, Mn has 6 Te (4 at 2.90 and 2 at 2.93 Å).", "Band gap (rev-vdW-DF2): 0.42 eV, indirect. The least direct gap is 0.54 eV. That is in the zone of the magnetic cell, which is twice as large as the crystal's primitive cell and folds its bands. Spin–orbit coupling, which is left out, may narrow or close this gap. In our tests on 266 insulators with bismuth, pooled over methods from PBE and r²SCAN to hybrids and G₀W₀, it took 0.45 eV off the gap in the median, and up to 1.7."], "on_the_method": {"caveats": ["The order that is lowest in the list has no final run to set against this one, so the pattern of the opposed spins is in doubt."]}}, "run_times": {"this_calculation": ["VASP, rev-vdW-DF2 single point, 12 runs (spin-polarised): from 26 s (7 atoms, 25 k-points, light settings) to 5.0 min (14 atoms, 32 k-points, light settings) on 16 vCPUs, summing to 19 min.", "VASP, rev-vdW-DF2 single point (28 atoms, 32 k-points, spin-polarised, light settings): 8.4 min on 32 vCPUs (Intel Xeon).", "The learned potential PET-OMat, finite-difference Hessian to precondition DFT's relaxation, 8 runs: from 9 s (7 atoms) to 13 s (14 atoms) on 4 vCPUs (AMD EPYC), summing to 88 s.", "VASP, rev-vdW-DF2 relaxation, 8 runs (spin-polarised): from 3.5 min (7 atoms, 128 k-points, 3 steps) to 23 min (14 atoms, 64 k-points, 3 steps) on 16 vCPUs, summing to 73 min.", "VASP, rev-vdW-DF2 single point with band energies (14 atoms, 64 k-points, bands at 201 k-points, spin-polarised): 46 min on 16 vCPUs (Intel Xeon).", "Together these used 41 vCPU-hours."]}}